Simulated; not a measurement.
{"formula": "YbNiIr", "space_group": "Imma", "property": "Bader charges", "method": {"name": "r²SCAN, with Bader's analysis of the density", "program": "our DFT code", "known_error": "In our tests on over 100 crystals, our DFT code's and VASP's mean charges of an element differed by 0.01 e in the median, and by about 0.3 e at most, in perchlorates, where our DFT code's match a calculation with all the electrons."}, "notes": ["A Bader charge is not an oxidation state: in a salt it's usually smaller, and in an alloy it also counts how the atoms share the space.", "Our own script averages the atoms' charges, and gives any maximum of the density on a bond between two like atoms of a non-metal or metalloid to those atoms.", "Electrons between the atoms, as in an electride, count as an atom's unless the density has a maximum there.", "The values leave out spin–orbit coupling.", "The remaining notes are on the crystal's structure and ground state.", "r²SCAN binds trivalent Yb too weakly, by about 0.6 eV for each Yb atom beyond its usual error, and divalent YbCl₂ by 0.4, in our tests against measurement. It also puts Yb's filled 4f levels too high, which narrows the gap of a compound of divalent Yb or closes it."], "caution": "The crystal's structure or ground state is in some doubt; see the notes after the results.", "structure": {"cell": {"a": 5.025, "b": 5.286, "c": 7.254}, "sites": [["Yb", "4e", 0, 0.25, 0.6244], ["Ni", "4c", 0.25, 0.25, 0.25], ["Ir", "4a", 0, 0, 0]], "relaxed_in": "r²SCAN", "starting_structure": "a guess, made by putting other elements into another crystal's structure, and relaxing or resizing it with learned potentials"}, "values": {"mean_charges_e": {"Yb": 1.39, "Ni": -0.27, "Ir": -1.12}, "mean_basin_volumes_Å3": {"Yb": 14.2, "Ni": 13.5, "Ir": 20.5}}, "ground_state": {"method": "r²SCAN", "program": "our DFT code", "energy_above_hull_meV_per_atom": 0, "magnetic_order": "ferromagnetic", "kind_of_order_is_decided_in_this_method": false}, "notes_on_the_results": {"notes": ["The remaining notes are on the crystal's structure and ground state.", "The magnetic order is undecided, since the lowest states are too close to rank with confidence. DFT often gives a metal weak moments that the real one lacks, so this one's may not be real.", "Spin–orbit coupling takes the ground state's density of states at the Fermi level from 1.81 to 2.83 per eV per atom. So large a change may come from a sharp peak, and is then unreliable.", "Spin–orbit coupling takes the ground state's largest spin moment from 0.34 to 0.19 μB."]}, "run_times": {"this_property": ["Our DFT code, r²SCAN single point with Bader charges (6 atoms, 10×10×10 k-mesh, spin-polarised): 4.0 min on 16 vCPUs (Intel Xeon)."]}}